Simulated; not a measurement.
{"formula": "CaMnSi", "space_group": "P4/nmm", "property": "dielectric response", "method": {"name": "PBEsol+U (U = 3.9 eV on Mn) perturbation theory, at 0 K", "program": "dft", "known_error": "In our tests of PBEsol on magnetic insulators, nearly all with a U, the electronic permittivity was typically 17% above the measured one (17 crystals, whose mean errors ran from 5 to 40%), and the static one typically 15% off, mostly too high, and at worst by about 43% (19, many measured at room temperature)."}, "notes": ["The remaining notes are on the crystal's structure and ground state.", "r²SCAN can choose the wrong magnetic order, or give one to a crystal that really has none."], "caution": "The crystal's structure or ground state is in some doubt; see the notes after the results.", "structure": {"origin_choice": 2, "cell": {"a": 4.197, "c": 7.06}, "sites": [["Ca", "2c", 0.25, 0.25, 0.3326], ["Mn", "2a", 0.75, 0.25, 0], ["Si", "2c", 0.25, 0.25, 0.7908]], "relaxed_in": "r²SCAN", "starting_structure": "a measured one from the Crystallography Open Database"}, "values": {"static_permittivity": null, "electronic_permittivity": null, "ionic_permittivity": null, "refractive_index": null, "principal_refractive_indices": null, "birefringence": null, "reflectance_below_the_gap": null, "electronic_polarisability_Å3_per_formula_unit": null, "static_permittivity_tensor": null, "electronic_permittivity_tensor": null, "born_charges_e": null, "infrared_active_frequencies_cm-1": null, "permittivity_that_each_adds": null, "other_optical_frequencies_cm-1": null, "highest_polar_longitudinal_frequency_cm-1": null}, "ground_state": {"method": "r²SCAN", "program": "dft", "energy_above_hull_meV_per_atom": 0, "magnetic_order": "antiferromagnetic"}, "notes_on_the_results": {"notes": ["No permittivity is given. In r²SCAN the gap is under 0.3 eV, so the crystal was relaxed again in PBEsol+U, with a U of 3.9 eV on Mn. These results are for that crystal, and the structure that is given is the one from which it began. The new cell is 2.6% larger. In PBEsol+U the crystal has no gap, so it screens a steady field completely.", "The remaining notes are on the crystal's structure and ground state.", "Calculated moments can open a gap as narrow as this crystal's in one that is really a metal, as r²SCAN's do in TaSe₂, though a real gap may also be wider."]}, "run_times": {"this_property": ["r²SCAN+U single point, 5 runs (12 atoms, spin-polarised): from 6 s (18 k-points, light settings) to 17 s (144 k-points) on 4 vCPUs (AMD EPYC), summing to 47 s.", "r²SCAN+U search for the lowest filling of the orbitals, 2 runs (12 atoms, 16 k-points, spin-polarised, light settings): 6 to 8 s each on 4 vCPUs (AMD EPYC).", "r²SCAN+U relaxation (12 atoms, 72 k-points, spin-polarised, 6 steps): 9 s on 16 vCPUs (AMD EPYC).", "PBEsol+U single point, 5 runs (12 atoms, spin-polarised): from 5 s (32 k-points, light settings) to 21 s (392 k-points) on 4 vCPUs (AMD EPYC), summing to 50 s.", "PBEsol+U search for the lowest filling of the orbitals, 2 runs (12 atoms, 16 k-points, spin-polarised, light settings): 3 to 11 s each on 4 vCPUs (AMD EPYC).", "PBEsol+U relaxation (12 atoms, 243 k-points, spin-polarised, 6 steps): 13 s on 16 vCPUs (AMD EPYC).", "PBEsol+U single point with band energies, 3 runs (12 atoms, 392 k-points, spin-polarised): from 10 s (bands at 12 k-points) to 34 s (bands at 288 k-points) on 16 vCPUs (AMD EPYC), summing to 60 s.", "Together these used 30 vCPU-minutes."]}}